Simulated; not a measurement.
{"material": "amorphous SiO₂/largely crystalline HfO₂ with an oxide layer of 75% V and 25% Ca", "family": "dipole layers between amorphous silica and largely crystalline hafnia", "design": {"dopant": "Ca", "codopant": "V", "share": 75}, "added_cations_1e14_per_cm2": {"Ca": 1.81, "V": 5.44}, "method": "Learned potentials made this structure. NEP89 quenched the two films, and PET-MAD relaxed them, and then, with every mass set to 25 u, melted the middle of the stack at 5000 K, held it at 3200 K for 4.5 ps, cooled it to 1400 K in 9 ps and then to 100 K, and relaxed it. r²SCAN at 500 eV (PAW, Γ point, dipole correction) then relaxed it for up to 12 steps, towards 0.12 eV/Å. Atoms tagged 0 stayed where the potentials put them, and those tagged 2 moved as one body. The undoped stacks' and crystalline oxides' values were calculated beforehand in the DFT code, with the same PAW files. A threshold shift is the vacuum step of a blank, which is the same stack with a layer of HfO₂, less this stack's.", "check_against_measurements": "This method missed its check: for six elements, differences between mean shifts were 0.32 V off, where 0.25 was allowed and predicting no change gives 0.44. That supports a large change's direction, and not its size. The other quantities are unchecked. No measured shift was compared for Ca. No measured shift was compared for V.", "limits": "There is no silicon channel, gate metal or fixed charge, and the layer was put at the interface by hand. The potentials have no explicit long-range electrostatics. PET-MAD's energies favour large dipoles more than r²SCAN's do, so it probably exaggerates differences between layers. The slab's free faces can set its gap. The melt's height is fixed by an assumed volume for each oxide, which the added thickness mostly repeats.", "note": "This is one small glass. Its step scatters from glass to glass by 0.6 to 1.2 V, depending on the layer, so only the mean of many is a prediction. A state's shares are as the DFT code divides it among the atoms, and another division would give other shares.", "zero_of_the_shifts": "The blank only adds HfO₂ to HfO₂, which should shift nothing, yet its vacuum step lies 0.26 ± 0.05 V from that of the stack with no layer, for an unknown cause. So the zero of these shifts is unsure by about that much, and those from the blank were mostly more negative than the measured ones.", "threshold_shift_of_all_cells_V": {"mean": -0.392, "standard_error": 0.072, "cells": 125, "mean_from_the_stack_with_no_layer": -0.116}, "r2SCAN": {"vacuum_step_hafnia_less_silica_eV": -0.997, "slab_gap_eV": 2.3, "highest_filled_state_shares": {"O": 0.95, "Si": 0.02, "Hf": 0.02, "V": 0.01, "Ca": 0.0}, "lowest_empty_state_shares": {"O": 0.28, "Si": 0.0, "Hf": 0.03, "V": 0.69, "Ca": 0.0}, "threshold_shift_V": -0.596, "largest_force_left_eV_per_angstrom": 0.095, "dopants": {"Ca": {"effective_coordination_number": 4.21, "oxygen_bond_angstrom": 2.342, "share_of_its_oxygens_on_Si": 0.25, "share_of_its_oxygens_on_Hf": 0.5}, "V": {"effective_coordination_number": 3.88, "oxygen_bond_angstrom": 1.718, "share_of_its_oxygens_on_Si": 0.25, "share_of_its_oxygens_on_Hf": 0.62}}, "Si_O_Si_bridges": 44, "oxygens_on_one_Si": 9, "O_O_bonds": 0}, "structure_from_the_learned_potentials": {"cell_angstrom": [10.5, 10.5, 30.0], "elements": "O O O Si O O Si O O Si Si Si O O Si Si O Si O Si O Si Si Si O O Si O Si O O O Si Si O O Si O O Si O O Si O O O O O O O O O O Si O Si Si O O Si O O O O O O O O Si O O O O O O O Hf Hf Hf Hf Hf Hf O Hf O Hf O O O O Hf O Hf O O O Hf O O Hf O O O O O O Hf Hf O O O O Hf Hf O O O O O O O O O O Hf O O O O O Hf Hf Hf Hf O Hf O Hf O O O O O Hf V O O V Ca V O O V V O O O O O O O Ca O O O O V O O", "tags": "1001000010000011101111011111001000101000010000101111001100011000011101012112222121111112122211222211221111112121212121112122212122112222121212211111111111111111111111111", "positions_angstrom": [[0.885, 10.199, 13.09], [1.394, 6.51, 7.637], [8.62, 4.161, 5.38], [1.219, 6.07, 12.74], [8.257, 10.079, 8.919], [5.277, 7.773, 5.851], [3.845, 8.242, 6.419], [9.301, 0.424, 6.818], [5.022, 8.675, 9.996], [4.896, 7.31, 9.13], [1.675, 0.043, 9.005], [8.517, 4.153, 8.507], [9.757, 8.275, 7.551], [2.667, 0.768, 7.968], [8.337, 9.28, 10.445], [6.097, 3.455, 11.58], [5.47, 2.141, 12.323], [6.628, 7.547, 6.705], [4.408, 6.106, 10.031], [0.479, 0.223, 11.617], [4.165, 1.674, 10.133], [8.588, 7.93, 15.04], [4.367, 3.67, 6.422], [5.468, 8.933, 11.501], [9.648, 9.973, 11.093], [10.272, 5.852, 11.887], [9.472, 6.316, 10.551], [0.877, 5.973, 14.335], [2.022, 5.938, 6.254], [6.277, 7.185, 8.272], [8.564, 6.312, 15.128], [3.202, 4.806, 6.288], [3.911, 0.792, 6.957], [8.727, 9.536, 7.469], [6.237, 3.071, 9.971], [3.847, 7.892, 8.023], [0.658, 8.751, 13.765], [3.892, 2.138, 5.999], [4.679, 3.568, 8.012], [0.535, 7.675, 8.357], [0.061, 2.708, 6.548], [7.524, 3.679, 12.293], [7.195, 4.681, 6.05], [7.486, 8.92, 6.637], [1.434, 8.998, 8.601], [0.747, 5.16, 5.537], [9.554, 8.506, 13.879], [3.81, 9.864, 6.177], [0.19, 6.919, 9.7], [7.01, 9.501, 11.406], [6.865, 3.762, 15.156], [2.943, 1.741, 12.516], [7.202, 4.192, 7.588], [10.064, 4.243, 6.199], [8.467, 7.64, 10.54], [4.299, 6.089, 11.674], [5.148, 2.332, 8.94], [7.341, 6.294, 5.989], [0.371, 0.977, 8.804], [4.245, 1.258, 11.709], [1.787, 0.029, 10.627], [2.702, 7.331, 5.665], [9.688, 4.899, 7.65], [8.979, 2.593, 8.624], [5.714, 4.137, 5.572], [2.764, 5.937, 12.063], [5.206, 4.768, 12.005], [8.598, 5.071, 9.882], [9.943, 1.676, 7.672], [5.107, 7.472, 12.238], [5.21, 1.019, 7.953], [4.629, 10.198, 12.127], [9.966, 0.89, 24.62], [4.769, 4.937, 19.269], [6.529, 2.158, 20.122], [1.217, 3.283, 22.605], [2.97, 4.7, 23.086], [1.217, 2.037, 24.192], [8.223, 7.282, 24.196], [9.998, 5.506, 19.124], [6.469, 4.701, 23.085], [6.689, 5.787, 19.313], [3.14, 6.036, 17.389], [8.329, 2.995, 20.532], [6.714, 1.528, 17.078], [4.679, 8.94, 20.497], [4.59, 2.586, 18.375], [8.228, 8.531, 22.613], [9.195, 8.589, 16.46], [1.219, 5.81, 22.805], [9.97, 9.946, 23.098], [1.22, 8.532, 22.612], [1.238, 2.899, 20.432], [9.978, 1.93, 20.341], [9.973, 8.578, 24.575], [2.968, 8.58, 24.568], [8.218, 2.035, 24.19], [2.966, 3.333, 24.561], [9.472, 3.697, 14.167], [10.192, 5.084, 15.641], [9.967, 3.331, 24.566], [4.718, 0.562, 22.802], [1.257, 4.327, 18.987], [7.762, 10.001, 18.817], [3.296, 7.578, 19.929], [6.559, 4.601, 21.007], [8.074, 8.724, 20.402], [2.793, 5.726, 19.379], [4.72, 5.814, 22.797], [1.701, 4.17, 15.999], [6.466, 3.332, 24.556], [2.936, 4.492, 20.997], [2.966, 9.948, 23.095], [6.075, 3.526, 17.017], [2.973, 6.138, 24.614], [4.725, 10.469, 19.03], [8.22, 0.558, 22.806], [9.974, 4.424, 20.979], [1.218, 2.0, 14.643], [2.852, 9.801, 20.987], [2.968, 0.892, 24.617], [8.536, 6.887, 19.683], [1.216, 0.56, 22.807], [4.716, 3.288, 22.602], [6.468, 9.949, 23.094], [6.117, 7.642, 19.823], [6.47, 6.138, 24.613], [10.319, 6.115, 17.305], [8.224, 3.283, 22.604], [8.221, 5.811, 22.802], [0.958, 2.303, 16.66], [4.84, 3.242, 20.467], [4.717, 2.038, 24.186], [4.721, 7.284, 24.192], [9.969, 6.136, 24.618], [9.97, 4.698, 23.09], [3.188, 1.997, 20.414], [1.22, 7.283, 24.197], [8.22, 4.302, 18.965], [6.471, 8.58, 24.566], [0.032, 0.43, 16.626], [4.719, 8.536, 22.61], [6.466, 0.891, 24.615], [1.294, 8.624, 20.356], [1.421, 2.473, 13.035], [9.958, 9.378, 20.859], [7.072, 8.376, 14.758], [0.266, 9.296, 16.775], [6.452, 10.499, 14.86], [7.956, 3.092, 13.926], [3.878, 6.032, 14.788], [1.334, 7.753, 12.727], [6.364, 0.131, 18.068], [3.21, 5.097, 15.978], [4.373, 3.822, 16.139], [6.48, 5.454, 17.311], [0.241, 1.818, 11.87], [0.965, 9.046, 18.329], [9.878, 3.341, 16.768], [0.939, 6.709, 19.987], [6.475, 9.793, 21.079], [6.204, 6.226, 15.049], [1.191, 8.817, 15.351], [1.645, 1.808, 18.571], [3.201, 0.959, 16.923], [5.982, 9.565, 16.916], [3.435, 1.31, 18.506], [7.931, 1.446, 14.064], [1.432, 4.09, 12.806]]}, "structure_after_r2SCAN": {"cell_angstrom": [10.5, 10.5, 30.0], "elements": "O O O Si O O Si O O Si Si Si O O Si Si O Si O Si O Si Si Si O O Si O Si O O O Si Si O O Si O O Si O O Si O O O O O O O O O O Si O Si Si O O Si O O O O O O O O Si O O O O O O O Hf Hf Hf Hf Hf Hf O Hf O Hf O O O O Hf O Hf O O O Hf O O Hf O O O O O O Hf Hf O O O O Hf Hf O O O O O O O O O O Hf O O O O O Hf Hf Hf Hf O Hf O Hf O O O O O Hf V O O V Ca V O O V V O O O O O O O Ca O O O O V O O", "tags": "1001000010000011101111011111001000101000010000101111001100011000011101012112222121111112122211222211221111112121212121112122212122112222121212211111111111111111111111111", "positions_angstrom": [[0.892, 10.227, 13.061], [1.394, 6.51, 7.637], [8.62, 4.161, 5.38], [1.221, 6.083, 12.684], [8.257, 10.079, 8.919], [5.277, 7.773, 5.851], [3.845, 8.242, 6.419], [9.301, 0.424, 6.818], [5.003, 8.672, 10.005], [4.896, 7.31, 9.13], [1.675, 0.043, 9.005], [8.517, 4.153, 8.507], [9.757, 8.275, 7.551], [2.667, 0.768, 7.968], [8.337, 9.293, 10.438], [6.105, 3.459, 11.561], [5.5, 2.138, 12.321], [6.628, 7.547, 6.705], [4.451, 6.083, 10.014], [0.484, 0.237, 11.59], [4.171, 1.681, 10.134], [8.529, 8.017, 14.891], [4.367, 3.67, 6.422], [5.475, 8.938, 11.501], [9.654, 9.982, 11.076], [10.236, 5.886, 11.884], [9.448, 6.331, 10.542], [0.929, 6.043, 14.297], [2.022, 5.938, 6.254], [6.277, 7.185, 8.272], [8.512, 6.404, 15.035], [3.202, 4.806, 6.288], [3.911, 0.792, 6.957], [8.727, 9.536, 7.469], [6.24, 3.067, 9.959], [3.847, 7.892, 8.023], [0.645, 8.756, 13.684], [3.892, 2.138, 5.999], [4.679, 3.568, 8.012], [0.535, 7.675, 8.357], [0.061, 2.708, 6.548], [7.552, 3.703, 12.212], [7.195, 4.681, 6.05], [7.486, 8.92, 6.637], [1.434, 8.998, 8.601], [0.747, 5.16, 5.537], [9.541, 8.512, 13.736], [3.81, 9.864, 6.177], [0.172, 6.918, 9.692], [7.005, 9.53, 11.387], [6.902, 3.906, 15.018], [2.953, 1.788, 12.49], [7.202, 4.192, 7.588], [10.064, 4.243, 6.199], [8.445, 7.655, 10.525], [4.31, 6.09, 11.651], [5.148, 2.332, 8.94], [7.341, 6.294, 5.989], [0.371, 0.977, 8.804], [4.254, 1.272, 11.708], [1.802, 0.031, 10.619], [2.702, 7.331, 5.665], [9.688, 4.899, 7.65], [8.979, 2.593, 8.624], [5.714, 4.137, 5.572], [2.768, 5.975, 11.984], [5.203, 4.761, 12.013], [8.58, 5.084, 9.869], [9.943, 1.676, 7.672], [5.14, 7.462, 12.226], [5.21, 1.019, 7.953], [4.634, 10.21, 12.126], [9.857, 1.244, 24.479], [4.648, 5.358, 19.208], [6.416, 2.547, 19.994], [1.108, 3.637, 22.463], [2.86, 5.054, 22.944], [1.108, 2.391, 24.051], [8.114, 7.636, 24.054], [9.897, 5.865, 19.023], [6.36, 5.055, 22.944], [6.582, 6.13, 19.129], [3.059, 6.226, 17.215], [8.218, 3.37, 20.394], [6.529, 1.679, 16.83], [4.566, 9.267, 20.351], [4.496, 2.961, 18.246], [8.119, 8.885, 22.472], [9.077, 8.757, 16.291], [1.11, 6.164, 22.664], [9.861, 10.3, 22.957], [1.111, 8.886, 22.471], [1.121, 3.248, 20.314], [9.855, 2.292, 20.225], [9.864, 8.932, 24.434], [2.859, 8.934, 24.427], [8.109, 2.389, 24.049], [2.858, 3.687, 24.419], [9.524, 3.834, 14.046], [10.166, 5.216, 15.595], [9.858, 3.685, 24.424], [4.609, 0.916, 22.66], [1.149, 4.65, 18.872], [7.654, 10.273, 18.615], [3.17, 7.931, 19.758], [6.485, 4.981, 20.856], [7.963, 9.069, 20.254], [2.673, 6.061, 19.235], [4.611, 6.168, 22.656], [1.667, 4.261, 15.944], [6.357, 3.685, 24.415], [2.806, 4.837, 20.86], [2.857, 10.302, 22.953], [6.014, 3.727, 16.833], [2.864, 6.491, 24.472], [4.612, 10.772, 18.819], [8.111, 0.912, 22.665], [9.866, 4.781, 20.847], [1.177, 2.116, 14.529], [2.752, 10.155, 20.836], [2.859, 1.246, 24.475], [8.419, 7.242, 19.513], [1.107, 0.914, 22.666], [4.607, 3.642, 22.461], [6.359, 10.303, 22.952], [6.006, 7.997, 19.636], [6.361, 6.492, 24.472], [10.294, 6.365, 17.175], [8.115, 3.637, 22.463], [8.112, 6.165, 22.66], [0.901, 2.422, 16.579], [4.753, 3.638, 20.336], [4.608, 2.392, 24.045], [4.612, 7.638, 24.05], [9.86, 6.49, 24.476], [9.861, 5.052, 22.949], [3.117, 2.353, 20.254], [1.111, 7.637, 24.055], [8.144, 4.657, 18.814], [6.362, 8.934, 24.424], [-0.017, 0.559, 16.426], [4.61, 8.89, 22.468], [6.357, 1.245, 24.473], [1.191, 8.956, 20.237], [1.415, 2.552, 12.942], [9.845, 9.718, 20.71], [7.027, 8.469, 14.544], [0.164, 9.425, 16.633], [6.448, 10.615, 14.668], [8.026, 3.185, 13.851], [3.781, 6.256, 14.618], [1.334, 7.777, 12.637], [6.227, 0.294, 17.834], [3.116, 5.302, 15.8], [4.359, 4.077, 15.894], [6.349, 5.653, 17.152], [0.252, 1.841, 11.801], [0.835, 9.246, 18.195], [9.818, 3.49, 16.668], [0.832, 7.04, 19.902], [6.359, 10.137, 20.925], [6.12, 6.358, 14.844], [1.13, 8.843, 15.281], [1.511, 2.051, 18.528], [3.026, 1.399, 16.817], [5.884, 9.682, 16.71], [3.35, 1.671, 18.421], [8.029, 1.543, 14.032], [1.418, 4.175, 12.703]]}, "run_times": ["melt and quench of 2 cells with the learned potential PET-MAD, 64 runs (169 atoms): 3,159 to 12,857 s each on 4 vCPUs (AMD EPYC, Intel Xeon).", "r²SCAN relaxation, 128 runs (169 atoms): 112 to 1,063 s each on 16 vCPUs (AMD EPYC, Intel Xeon).", "HSE06 single point, 4 runs (169 atoms): 953 to 1,256 s each on 16 vCPUs (AMD EPYC, Intel Xeon)."]}